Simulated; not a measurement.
{"material": "amorphous TiO₂ on monolayer WS₂", "family": "amorphous insulators on monolayer channels", "design": {"channel": "WS2", "host": "Ti", "guest": null, "share": 0.1, "nitrogen": 0}, "what": "one periodic stack of amorphous TiO₂ and monolayer WS₂, with two interfaces", "formula": "Ti38W12H8O80S24", "method": "A stack is periodic, with one perfect trigonal prismatic sheet of 12 formula units between the two faces of a film of the insulator. The film was melted and quenched alone by the learned potential PET-MAD, with every mass set to 25 u, and four hydrogens on each face, which extra anions balance (two H₂O in an oxide). Restraints kept it within 21 Å, the anions apart, and each hydrogen on an anion near its face. That potential, with D3's dispersion, laid the sheet on the film and set the stack's height. Then r²SCAN+rVV10 relaxed its atoms for up to about eight steps at Γ, and r²SCAN at one other k-point lined up the sheet and the film's middle by the potentials at their atoms. The insulator's edges are medians over 6 cells of the glass alone, which PET-MAD quenched and r²SCAN relaxed. They are from PBE0 with 1/ε∞ of exact exchange, in one snapshot of PET-MAD's zero-point and 300 K vibrations. The sheet is cut from the 2H crystal, as r²SCAN+rVV10 relaxes that. Its edges are the free sheet's in HSE06, each moved as spin–orbit coupling moves r²SCAN's. The code is our DFT code, but for the crystal, the spin–orbit shifts and the glass's ε∞, which are VASP's.", "check_against_measurements": {"summary": "This method failed its check, against 20 barriers for holes by photoemission on MoS₂ and WS₂ of one or more layers. A change of insulator was 1.31 eV off (root mean square), where 0.5 was allowed and predicting no change gives 1.28. The values were 1.0 eV off, and the worst, one each of TiO₂ and ZnO, 2.5 eV. Three changes of channel on silica were 0.95 eV off, against 0.57. Six conduction edges by internal photoemission were from 0.4 eV too low to 1.4 eV too high. These figures are from before hydrogen was tethered to the anions in the melt. The channel's gap, which the barrier for electrons subtracts, is unchecked, as are the density, the permittivity and the bonds.", "properties": {}}, "caveats": ["The barriers rest on the dipoles of the film's faces, which the potential and the assumed amount of hydrogen set, and the standard errors leave that out. The potential feels no long-range field, and nothing keeps a film unpolarised. So a stack's barriers are for the film's middle, between faces whose own can differ by 2 eV. An insulator that is grown on a sheet may meet it quite differently, and its screening of the sheet's gap isn't included.", "A stack has a gap if r²SCAN gives it over 0.3 eV at its one k-point. The others are averaged in, and the mean is unsound if they are the majority.", "By our own rule, a cell is partly crystallised if its cations' strongest Bragg peak is over half a perfect crystal's. Glassy ones have 0.15 to 0.4 of it, and some lie between.", "The hybrid's gaps of these glasses can miss those of real films by about 2 eV either way. Silica's is 9.9 eV against a measured 8.9 (Afanas'ev and Stesmans, 2000).", "The quick quench leaves defects in some films, such as molecules of water, or silicon with under four anions."], "this_stack": {"electron_barrier_ev": 0.164, "hole_barrier_ev": 2.407, "r2scan_gap_at_one_k_point_ev": 1.784}, "mean_of_all_stacks": {"electron_barrier_ev": -0.002, "hole_barrier_ev": 2.573, "percent_with_a_gap": 100.0}, "partly_crystallised": false, "strongest_bragg_peak_of_the_cations": 0.209, "closest_pair_across_without_hydrogen": {"atoms": "S–O", "angstrom": 2.82}, "hydrogens_on_no_anion": 0, "oxygens_with_two_or_more_hydrogens": 1, "quench_ps": 14.7, "structure_from_learned_potential": {"lattice_angstrom": [[10.97, 0.0, 0.0], [-5.485, 9.5, 0.0], [0.0, 0.0, 23.968]], "sites_fractional": [["W", 0.1832, 0.6675, 0.0462], ["S", 0.85, 0.3336, 0.98], ["S", 0.8519, 0.3342, 0.1089], ["W", 0.3502, 0.0017, 0.0466], ["S", 0.0181, 0.6673, 0.9802], ["S", 0.0154, 0.6666, 0.1106], ["W", 0.1829, 0.1667, 0.0456], ["S", 0.8502, 0.8338, 0.9798], ["S", 0.8497, 0.8341, 0.1105], ["W", 0.3498, 0.5004, 0.046], ["S", 0.017, 0.1672, 0.9799], ["S", 0.0163, 0.1672, 0.1105], ["W", 0.517, 0.8345, 0.0463], ["S", 0.1834, 0.5006, 0.9814], ["S", 0.1827, 0.5001, 0.1109], ["W", 0.5163, 0.3334, 0.0455], ["S", 0.1841, 0.0006, 0.9807], ["S", 0.1825, 0.0007, 0.1112], ["W", 0.6835, 0.668, 0.0452], ["S", 0.3498, 0.3343, 0.9806], ["S", 0.3503, 0.334, 0.1108], ["W", 0.8502, 0.0004, 0.0452], ["S", 0.5151, 0.6675, 0.9807], ["S", 0.5169, 0.6674, 0.1109], ["W", 0.6828, 0.1669, 0.0454], ["S", 0.3508, 0.8357, 0.9823], ["S", 0.35, 0.8343, 0.1118], ["W", 0.8503, 0.5012, 0.0448], ["S", 0.5164, 0.167, 0.9804], ["S", 0.518, 0.1688, 0.111], ["W", 0.0164, 0.8339, 0.0455], ["S", 0.6827, 0.5, 0.98], ["S", 0.6835, 0.5017, 0.1095], ["W", 0.0174, 0.3331, 0.0451], ["S", 0.6824, 0.0001, 0.9804], ["S", 0.6841, 0.0018, 0.1108], ["O", 0.4819, 0.2333, 0.8185], ["O", 0.0429, 0.4544, 0.5128], ["O", 0.0088, 0.7631, 0.352], ["O", 0.8099, 0.1303, 0.6193], ["O", 0.0512, 0.3449, 0.4172], ["Ti", 0.6734, 0.3554, 0.2966], ["Ti", 0.4872, 0.7569, 0.3805], ["O", 0.8218, 0.3581, 0.6607], ["O", 0.9629, 0.7545, 0.7202], ["O", 0.4715, 0.1, 0.3788], ["O", 0.8837, 0.8477, 0.2927], ["O", 0.0905, 0.9679, 0.529], ["O", 0.2926, 0.879, 0.6315], ["Ti", 0.1724, 0.8839, 0.5675], ["O", 0.0548, 0.4228, 0.7573], ["O", 0.9181, 0.8927, 0.418], ["O", 0.486, 0.4308, 0.6497], ["Ti", 0.8696, 0.2412, 0.4729], ["Ti", 0.4562, 0.8418, 0.7558], ["Ti", 0.5045, 0.5607, 0.7086], ["O", 0.6704, 0.6859, 0.663], ["O", 0.5091, 0.9245, 0.4318], ["O", 0.4748, 0.2217, 0.2687], ["O", 0.2022, 0.0309, 0.323], ["O", 0.884, 0.9349, 0.7151], ["Ti", 0.6343, 0.5463, 0.6039], ["O", 0.0369, 0.4006, 0.8612], ["O", 0.5706, 0.1389, 0.6155], ["Ti", 0.1855, 0.5309, 0.4375], ["O", 0.3156, 0.4575, 0.4241], ["O", 0.5238, 0.4531, 0.4573], ["Ti", 0.3853, 0.1804, 0.3309], ["O", 0.8038, 0.5084, 0.7433], ["Ti", 0.1409, 0.5773, 0.8264], ["O", 0.2872, 0.6573, 0.7736], ["O", 0.0996, 0.6324, 0.684], ["Ti", 0.8855, 0.6671, 0.7951], ["O", 0.7019, 0.2108, 0.313], ["Ti", 0.4138, 0.0086, 0.4515], ["O", 0.0385, 0.6675, 0.8205], ["O", 0.0694, 0.8797, 0.6333], ["Ti", 0.7566, 0.7413, 0.4516], ["O", 0.073, 0.7081, 0.541], ["O", 0.7249, 0.3571, 0.2125], ["O", 0.8314, 0.6134, 0.6237], ["O", 0.6132, 0.3827, 0.5605], ["O", 0.516, 0.204, 0.4828], ["O", 0.7493, 0.5398, 0.8406], ["O", 0.5694, 0.7088, 0.4408], ["Ti", 0.6425, 0.3934, 0.4854], ["O", 0.1526, 0.1454, 0.4392], ["O", 0.5984, 0.9044, 0.3362], ["Ti", 0.8022, 0.9651, 0.7796], ["O", 0.3021, 0.6719, 0.5911], ["Ti", 0.9608, 0.5733, 0.4895], ["O", 0.0585, 0.6103, 0.4264], ["Ti", 0.8202, 0.6617, 0.3182], ["O", 0.7729, 0.0748, 0.8361], ["Ti", 0.6322, 0.0717, 0.3656], ["O", 0.1263, 0.4335, 0.6373], ["O", 0.997, 0.1423, 0.8006], ["O", 0.5992, 0.2223, 0.7287], ["Ti", 0.7548, 0.0008, 0.5557], ["Ti", 0.9245, 0.2792, 0.8087], ["Ti", 0.9192, 0.089, 0.666], ["O", 0.3179, 0.1567, 0.7204], ["O", 0.8062, 0.6117, 0.4845], ["O", 0.533, 0.9561, 0.6922], ["Ti", 0.2021, 0.5155, 0.7052], ["Ti", 0.4344, 0.8206, 0.6295], ["Ti", 0.0004, 0.0206, 0.483], ["O", 0.7154, 0.6375, 0.3803], ["O", 0.6717, 0.5486, 0.2639], ["O", 0.3024, 0.421, 0.7134], ["Ti", 0.0148, 0.9574, 0.3419], ["O", 0.3249, 0.3166, 0.3459], ["Ti", 0.8992, 0.536, 0.6778], ["Ti", 0.1549, 0.263, 0.3881], ["O", 0.2702, 0.8224, 0.3049], ["O", 0.5684, 0.3657, 0.3581], ["O", 0.8534, 0.8272, 0.8176], ["Ti", 0.4883, 0.4799, 0.3786], ["O", 0.3545, 0.9841, 0.5313], ["O", 0.5819, 0.6156, 0.5479], ["O", 0.8457, 0.5079, 0.311], ["O", 0.5634, 0.501, 0.7614], ["O", 0.7974, 0.8826, 0.5056], ["O", 0.1067, 0.1829, 0.6619], ["O", 0.2862, 0.6733, 0.3832], ["O", 0.7781, 0.3119, 0.8141], ["Ti", 0.4263, 0.5386, 0.4975], ["O", 0.2997, 0.4186, 0.5479], ["O", 0.6181, 0.8313, 0.7733], ["Ti", 0.4703, 0.1681, 0.5655], ["O", 0.8063, 0.3826, 0.4723], ["Ti", 0.1718, 0.7709, 0.3705], ["O", 0.0258, 0.1315, 0.3422], ["O", 0.4924, 0.9821, 0.8036], ["Ti", 0.6898, 0.165, 0.674], ["O", 0.4827, 0.6147, 0.3374], ["O", 0.2645, 0.6717, 0.8825], ["Ti", 0.4347, 0.1035, 0.7647], ["Ti", 0.2967, 0.2531, 0.6674], ["Ti", 0.6589, 0.3796, 0.7963], ["O", 0.8685, 0.94, 0.6126], ["O", 0.3113, 0.621, 0.4938], ["O", 0.4117, 0.6866, 0.687], ["O", 0.237, 0.8994, 0.4262], ["O", 0.7171, 0.119, 0.5159], ["O", 0.958, 0.1522, 0.512], ["O", 0.5813, 0.8789, 0.5818], ["Ti", 0.875, 0.8069, 0.6584], ["Ti", 0.1904, 0.4979, 0.567], ["O", 0.8131, 0.1221, 0.7249], ["O", 0.7847, 0.145, 0.4114], ["Ti", 0.1589, 0.824, 0.6902], ["O", 0.3343, 0.1769, 0.6027], ["O", 0.2835, 0.905, 0.7445], ["H", 0.2556, 0.8855, 0.2815], ["H", 0.7227, 0.4352, 0.1942], ["H", 0.5938, 0.5647, 0.2587], ["H", 0.8166, 0.3684, 0.2051], ["H", 0.0839, 0.1678, 0.7815], ["H", 0.8014, 0.7961, 0.8523], ["H", 0.3408, 0.7661, 0.8762], ["H", 0.6767, 0.059, 0.8348]]}, "structure_after_r2scan": {"lattice_angstrom": [[10.97, 0.0, 0.0], [-5.485, 9.5, 0.0], [0.0, 0.0, 23.968]], "sites_fractional": [["W", 0.2194, 0.6856, 0.0425], ["S", 0.8854, 0.3518, 0.9768], ["S", 0.8875, 0.3516, 0.107], ["W", 0.3859, 0.019, 0.0426], ["S", 0.052, 0.6845, 0.9771], ["S", 0.0525, 0.6857, 0.108], ["W", 0.2192, 0.1853, 0.0419], ["S", 0.8859, 0.8521, 0.9764], ["S", 0.8862, 0.8529, 0.1075], ["W", 0.3862, 0.5189, 0.0423], ["S", 0.0529, 0.1856, 0.9761], ["S", 0.053, 0.1856, 0.1073], ["W", 0.5531, 0.8523, 0.0431], ["S", 0.2204, 0.5201, 0.9767], ["S", 0.2195, 0.5185, 0.1077], ["W", 0.5522, 0.3516, 0.0422], ["S", 0.2195, 0.0182, 0.9766], ["S", 0.2187, 0.0188, 0.1077], ["W", 0.7193, 0.686, 0.0422], ["S", 0.3862, 0.3524, 0.9766], ["S", 0.3854, 0.3516, 0.1076], ["W", 0.8862, 0.0194, 0.0419], ["S", 0.5527, 0.6863, 0.9769], ["S", 0.5528, 0.6849, 0.1081], ["W", 0.7185, 0.185, 0.0423], ["S", 0.3878, 0.8531, 0.9781], ["S", 0.3857, 0.8522, 0.1084], ["W", 0.8859, 0.5189, 0.0424], ["S", 0.5522, 0.1851, 0.9766], ["S", 0.5517, 0.1848, 0.1077], ["W", 0.0525, 0.8519, 0.0422], ["S", 0.7193, 0.5188, 0.977], ["S", 0.7189, 0.5194, 0.1074], ["W", 0.0537, 0.3523, 0.0417], ["S", 0.7181, 0.0182, 0.9771], ["S", 0.7204, 0.0195, 0.1081], ["O", 0.4729, 0.2127, 0.822], ["O", 0.031, 0.4457, 0.5137], ["O", 0.9961, 0.7546, 0.3547], ["O", 0.8033, 0.1284, 0.622], ["O", 0.0374, 0.3342, 0.4188], ["Ti", 0.6625, 0.3476, 0.296], ["Ti", 0.4703, 0.7465, 0.3791], ["O", 0.802, 0.3464, 0.6612], ["O", 0.9247, 0.7248, 0.7161], ["O", 0.4588, 0.0909, 0.3804], ["O", 0.8709, 0.8384, 0.2956], ["O", 0.0793, 0.9585, 0.5301], ["O", 0.2715, 0.8676, 0.6358], ["Ti", 0.16, 0.8749, 0.5697], ["O", 0.0359, 0.3875, 0.7487], ["O", 0.9015, 0.8827, 0.4204], ["O", 0.4891, 0.4345, 0.6512], ["Ti", 0.8557, 0.2327, 0.4744], ["Ti", 0.4475, 0.8305, 0.7591], ["Ti", 0.5097, 0.5811, 0.7032], ["O", 0.6538, 0.6951, 0.6486], ["O", 0.4923, 0.9113, 0.4327], ["O", 0.462, 0.2154, 0.2692], ["O", 0.1896, 0.0217, 0.3256], ["O", 0.8739, 0.9255, 0.7145], ["Ti", 0.6248, 0.5419, 0.5992], ["O", 0.0628, 0.427, 0.8567], ["O", 0.5537, 0.1268, 0.619], ["Ti", 0.169, 0.5201, 0.438], ["O", 0.3026, 0.4506, 0.424], ["O", 0.5073, 0.4396, 0.4559], ["Ti", 0.3739, 0.1728, 0.3318], ["O", 0.7705, 0.4735, 0.7449], ["Ti", 0.1278, 0.6094, 0.8291], ["O", 0.2629, 0.654, 0.7729], ["O", 0.0753, 0.616, 0.6879], ["Ti", 0.818, 0.6374, 0.7938], ["O", 0.6862, 0.1992, 0.3123], ["Ti", 0.4011, 0.9982, 0.4535], ["O", 0.9887, 0.6481, 0.8135], ["O", 0.0509, 0.8692, 0.6343], ["Ti", 0.7381, 0.7304, 0.4547], ["O", 0.0621, 0.6979, 0.544], ["O", 0.7284, 0.3528, 0.2137], ["O", 0.8122, 0.6017, 0.6224], ["O", 0.5996, 0.3724, 0.56], ["O", 0.5027, 0.1929, 0.4839], ["O", 0.7087, 0.5026, 0.8415], ["O", 0.5535, 0.6994, 0.4394], ["Ti", 0.6277, 0.3819, 0.4845], ["O", 0.1373, 0.1339, 0.4392], ["O", 0.5818, 0.8952, 0.3358], ["Ti", 0.8004, 0.9649, 0.7814], ["O", 0.2982, 0.6712, 0.592], ["Ti", 0.9478, 0.5652, 0.492], ["O", 0.0462, 0.6038, 0.4289], ["Ti", 0.8089, 0.652, 0.3214], ["O", 0.8031, 0.0752, 0.8447], ["Ti", 0.6177, 0.0635, 0.3656], ["O", 0.1255, 0.4321, 0.6375], ["O", 0.0094, 0.1417, 0.7962], ["O", 0.5945, 0.2031, 0.7359], ["Ti", 0.7472, 0.9977, 0.5588], ["Ti", 0.95, 0.282, 0.812], ["Ti", 0.914, 0.0849, 0.6682], ["O", 0.3282, 0.1744, 0.7211], ["O", 0.7944, 0.603, 0.4855], ["O", 0.5094, 0.9494, 0.6973], ["Ti", 0.1897, 0.5056, 0.7073], ["Ti", 0.4218, 0.8228, 0.6317], ["Ti", 0.9858, 0.0101, 0.4848], ["O", 0.701, 0.6277, 0.3822], ["O", 0.6648, 0.538, 0.265], ["O", 0.3106, 0.4297, 0.7159], ["Ti", 0.0021, 0.9488, 0.3447], ["O", 0.3114, 0.3067, 0.3465], ["Ti", 0.8764, 0.525, 0.6807], ["Ti", 0.1408, 0.2525, 0.3884], ["O", 0.2619, 0.8187, 0.308], ["O", 0.5564, 0.3558, 0.3584], ["O", 0.8422, 0.824, 0.8196], ["Ti", 0.4763, 0.4707, 0.3779], ["O", 0.3434, 0.9751, 0.5345], ["O", 0.5781, 0.6109, 0.5398], ["O", 0.8312, 0.4958, 0.3177], ["O", 0.6288, 0.6029, 0.7542], ["O", 0.7838, 0.8757, 0.5074], ["O", 0.1029, 0.1825, 0.6691], ["O", 0.2689, 0.6611, 0.3832], ["O", 0.787, 0.2909, 0.8237], ["Ti", 0.4127, 0.5305, 0.4954], ["O", 0.2933, 0.4166, 0.5495], ["O", 0.6151, 0.8419, 0.7776], ["Ti", 0.4588, 0.161, 0.5676], ["O", 0.794, 0.3746, 0.4738], ["Ti", 0.16, 0.7643, 0.373], ["O", 0.011, 0.1223, 0.3428], ["O", 0.4501, 0.9554, 0.8064], ["Ti", 0.6807, 0.156, 0.6754], ["O", 0.4685, 0.6048, 0.3365], ["O", 0.2418, 0.7416, 0.8773], ["Ti", 0.415, 0.0899, 0.766], ["Ti", 0.2959, 0.2615, 0.6684], ["Ti", 0.662, 0.337, 0.802], ["O", 0.8674, 0.9457, 0.6121], ["O", 0.2973, 0.6132, 0.4941], ["O", 0.4066, 0.6876, 0.6892], ["O", 0.2227, 0.8915, 0.4292], ["O", 0.706, 0.1144, 0.519], ["O", 0.9459, 0.1439, 0.5127], ["O", 0.5736, 0.8801, 0.5864], ["Ti", 0.8578, 0.7983, 0.6569], ["Ti", 0.1841, 0.4971, 0.5671], ["O", 0.7985, 0.1054, 0.7267], ["O", 0.7678, 0.1363, 0.413], ["Ti", 0.1293, 0.8094, 0.6934], ["O", 0.3263, 0.1777, 0.6036], ["O", 0.2378, 0.909, 0.7482], ["H", 0.2458, 0.8848, 0.2871], ["H", 0.7429, 0.4343, 0.1921], ["H", 0.5895, 0.5554, 0.2553], ["H", 0.8026, 0.3331, 0.204], ["H", 0.0887, 0.1674, 0.7718], ["H", 0.8782, 0.851, 0.8573], ["H", 0.3198, 0.8316, 0.8648], ["H", 0.7143, 0.0672, 0.8555]]}, "definitions": "The barrier for holes is the channel's valence edge less the insulator's, and that for electrons is the insulator's conduction edge less the channel's. By our own rule, the glass's valence edge passes over one filled level for every 20 anions, which in oxides usually puts it 0.2 to 0.7 eV under the highest, and with nitrogen can put it further. Its conduction edge passes over up to as many empty levels that are spread over fewer than ten atoms.", "run_times": ["r²SCAN and HSE06 on the channel in our DFT code, 2 runs (3 to 12 atoms): 22 to 28 s each on 16 vCPUs (AMD EPYC, Intel Xeon).", "melt, quench and vibrations of the glass with PET-MAD, 6 runs (105 atoms): 1,273 to 3,228 s each on 4 vCPUs (AMD EPYC, Intel Xeon).", "r²SCAN relaxation of the glass in our DFT code, 6 runs (105 atoms): 143 to 1,404 s each on 16 vCPUs (AMD EPYC, Intel Xeon).", "levels of the glass in our DFT code, once with HSE06 and twice with dielectric-dependent PBE0, 6 runs (105 atoms): 282 to 732 s each on 16 vCPUs (AMD EPYC).", "melt and quench of the film with PET-MAD, 16 runs (126 atoms): 887 to 2,590 s each on 4 vCPUs (AMD EPYC, Intel Xeon).", "relaxation of the sheet on the film with PET-MAD and D3, 16 runs (162 atoms): 383 to 640 s each on 4 vCPUs (AMD EPYC).", "r²SCAN+rVV10 relaxation of the stack in our DFT code, 16 runs (162 atoms): 61 to 363 s each on 16 vCPUs (AMD EPYC, Intel Xeon)."]}